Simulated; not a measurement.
{"formula": "Ba3MgTa2O9", "space_group": "P-3m1", "property": "point defect", "of": {"defect": "La on Ba's site", "site": ["Ba", "1a", 0, 0, 0]}, "method": {"name": "r²SCAN supercell at one k-point, searched from several starting structures in PBEsol, relaxed in VASP, given its energies by single points in our DFT code, corrected for its size, and set against HSE06's band edges", "program": "VASP 6.6.1 for the supercells' structures, with our DFT code for their energies, our DFT code for the band edges and the permittivity, and pydefect 0.10.1 for the correction", "known_error": "Twenty donors' levels were 0.15 eV from measured ones on average, but the seven deeper than 0.1 eV were 0.4 off and the worst 1.4; formation energies were 0.5 eV off for Schottky and Frenkel pairs, nearly all in halides, and a like calculation of neutral oxygen vacancies was 0.8 eV off. All those tests but the oxygen vacancies' had VASP's energies for the supercells, and not our DFT code's. The cells weren't relaxed again in our DFT code, which would usually change the energies only slightly."}, "notes": ["Charges from +1 to −1 were calculated, in a supercell of 90 atoms whose images lie 10.0 Å apart. There, at one mean-value k-point, away from Γ, VASP relaxed eleven defect structures with PBEsol, and then, with r²SCAN, the best at each charge that the defect held. A relaxation stops, often at its first step in the second functional, once it is predicted to gain under 4 meV more in the first or 8 meV in the second, and that gain is counted. One that runs out of steps may have up to 50 meV left. The size correction (after Kumagai and Oba) uses a static permittivity of 23 to 30 by axis. Of two sites it is on the one that is lowest at a charge of +1, by 0.04 eV in PBEsol. Its other charges were started only there, and on another site its levels may differ.", "Only the nearest neighbours are listed, so longer bonds may be left out. In such a compound of Ta, HSE06's gap may be too wide as well as too narrow, and the levels' depths err with it. The edges' error also passes into the formation energies of charged states, and of those with a shallow or localised carrier.", "The remaining notes are on the crystal's structure and ground state.", "In a wide-gap oxide of Ti, V, Nb, Ta, Mo or W, the gap in r²SCAN is typically 0 to 15% below the measured edge of absorption, by our tests."], "caution": "Some of these results are doubtful; see the notes after them.", "values": {"host_band_gap_eV": 4.86, "stable_charges": [1, 0], "further_charges_may_be_stable": true, "transition_levels": [{"charges": "+1/0", "above_valence_band_eV": null, "below_conduction_band_eV": null}], "formation_energy_with_fermi_level_at_valence_band_top_eV": {"+1": -3.75, "0": null}, "formation_energy_with_fermi_level_in_mid_gap_eV": -1.32, "growth_for_these_energies": {"favours_the_defect": "most", "chemical_potentials_from_elements_at_0_K_eV": {"La": -2.51, "Ba": -2.16}, "in_equilibrium_with": ["elemental Ta", "solid La₃TaO₇ from the Materials Project", "solid LaTaO₄ from the Materials Project", "solid La₃Mg₂TaO₉ from the Materials Project"]}, "unpaired_electrons": {"+1": 0, "0": 1}}, "structure": {"cell": {"a": 5.781, "c": 7.103}, "sites": [["Ba", "1a", 0, 0, 0], ["Ba", "2d", "1/3", "2/3", 0.3363], ["Mg", "1b", 0, 0, 0.5], ["Ta", "2d", "1/3", "2/3", 0.823], ["O", "3e", 0.5, 0, 0], ["O", "6i", 0.1719, 0.8281, 0.6752]], "relaxed_in": "r²SCAN", "starting_structure": "a measured one from the Crystallography Open Database"}, "ground_state": {"method": "r²SCAN", "program": "our DFT code", "energy_above_hull_meV_per_atom": 0, "magnetic_order": "none"}, "notes_on_the_results": {"notes": ["Aligned by the mean electrostatic potential, HSE06's valence-band top lies 0.75 eV below r²SCAN's, and its conduction-band bottom 0.28 eV above r²SCAN's, whose gap is 3.83 eV with the supercell's settings. These values leave out spin–orbit coupling, which narrows the ground state's gap by 0.09 eV. Unless it is said below, a deep level stays put while those edges move, so its depth changes by that edge's shift.", "The formation energies and levels are from single points in our DFT code with r²SCAN, at the same k-point, on the structures that VASP relaxed: the perfect cell's and the defect's at charges of +1, 0 and −1, and also as the trapped electron distorts it. The elements' energies are our DFT code's too, as the chemical potentials are. The structures, the spins, the orbitals that decide which states count and the relaxation that follows a capture are VASP's. So are r²SCAN's own gap and band edges above.", "It isn't known whether the defect can turn negative.", "At a charge of +1, it has 12 O at 2.71 to 2.87 Å, where Ba had 12 O at 2.88 Å. At a charge of 0 the defect has the localised electron. 81% of its orbital is on one La. The La's 12 bonds to O, of 2.71 to 2.87 Å, lengthen by between 0.02 and 0.14 Å.", "The following capture's numbers are only for information, and aren't settled, since the energy of one of its two charges isn't. At a charge of 0 the defect can capture a hole from the valence-band top, which frees 4.34 eV. The atoms then move, by 1.7 amu^½ Å in mass-weighted distance, and give 0.89 eV to phonons, so the emission peaks at 3.45 eV. Of that relaxation, 0.39 eV is the correction for the cell's size, mostly for the ions' polarisation beyond it. The motion and its forces are only those within the cell. By the forces that set off that motion, the phonons' mean energy is 61 meV, and so the Huang–Rhys factor is 15. That makes the band 0.55 eV wide at half its height in the cold, and 0.60 eV at 300 K. The two states' parabolas cross 3.3 eV up, which is the classical barrier to capture without light. Any error in HSE06's gap passes into these energies.", "Where La has a partly filled d or f shell, its levels are less sure, since r²SCAN misplaces such a shell. At a charge of −1 the extra electrons spread widely from each of the search's usual starting structures that settled in PBEsol, whose conduction band lies too low. So four distorted starting structures were relaxed again at a k-point where that band lies 0.14 eV higher. None gave a settled structure with those electrons localised in the gap. A DX centre isn't ruled out.", "At a charge of 0 the electron settles on La, whose empty 4f levels r²SCAN puts too low, so that charge's energy and levels aren't settled.", "These numbers aren't settled, and are only for information. With the Fermi level at the valence-band top, the formation energy came out at 0.59 eV at a charge of 0. A localised carrier's energy is from an orbital of the distorted cell without it, and moves with its band edge from r²SCAN to HSE06. Counted from the valence-band top, the runs put the level (+1/0) at 4.34 eV.", "O₂ is taken as no richer than at 1000 K and 1 bar, and all else is at 0 K. With the Fermi level less than 3.75 eV above the valence-band top its energy is below zero, so it would form until it had pushed the Fermi level back.", "Since r²SCAN puts La's 4f levels too low, the charge of 0 may not be stable at all."]}, "run_times": {"this_property": ["Our DFT code, r²SCAN single point (15 atoms, 4×4×4 k-mesh): 9 s on 4 vCPUs (AMD EPYC).", "Our DFT code, HSE06 single point with band energies (15 atoms, 36 k-points, bands at 1 k-point): 26 s on 16 vCPUs (AMD EPYC).", "Our DFT code, r²SCAN single point with band energies (15 atoms, 100 k-points, bands at 4 k-points): 12 s on 4 vCPUs (AMD EPYC).", "Our DFT code, r²SCAN DFPT Γ-point phonons, permittivity and Born charges with their ground state (15 atoms, 4×4×4 k-mesh, further k-points of its own for the field's response): 30 s on 16 vCPUs (AMD EPYC).", "pydefect, finite-size charge corrections, 18 runs: 2 to 5 s each on 4 vCPUs (AMD EPYC), summing to 45 s.", "Our DFT code, r²SCAN single point, 5 runs (90 atoms, 1 k-point): from 27 s to 58 s (charged cell) on 4 vCPUs (Intel Xeon), summing to 3.2 min.", "Our DFT code, r²SCAN single point with band energies (15 atoms, 100 k-points, bands at 16 k-points): 11 s on 4 vCPUs (Intel Xeon).", "Its runs, timed or not, include those on the perfect crystal, and any on an element, but not those behind its hull of competing phases."]}}